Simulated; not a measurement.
{"formula": "LiCaCeCl6", "space_group": "P-31c", "property": "electric field gradients and quadrupole couplings", "method": {"name": "r²SCAN+U (U = 1 eV on Ce)", "program": "dft", "known_error": "In our tests on 74 crystals, none a known magnet or with a U, 83 quadrupole couplings lay typically 10% from the measured ones, but small ones can be far off, and in four salts with nearly degenerate d orbitals Fe's Mössbauer splittings were mostly 1.6 to 3 times too large."}, "notes": ["The gradients are for atoms at rest. Vzz is the tensor's principal value of largest size. A coupling is the size of eQVzz/h, for the isotope's tabulated quadrupole moment Q (Stone, IAEA, INDC(NDS)-0833, 2021).", "Spin–orbit coupling is left out, which can move the gradients at and beside Ce. In our tests it moved some heavy elements' by next to nothing, and Bi's in Bi₂Se₃ by over half.", "The gradients are those of the magnetic state, whose order, uneven filling of the orbitals or slight distortion can give a site a gradient or an asymmetry that the structure's symmetry forbids. Where it makes a site's atoms differ, the largest is given. An NQR line leaves out the hyperfine field of that order, which would split it.", "The remaining notes are on the crystal's structure and ground state.", "In our tests on UO₂, CeO₂ and CeF₃, the gap in r²SCAN+U was about 1 to 3 eV too narrow (against the measured gaps in Chen and Kaltsoyannis, J. Phys. Chem. C 126, 11426, 2022; Lukens et al., Chemical Science, 2023; and Itoh et al., Journal of Luminescence, 2009).", "r²SCAN+U can choose the wrong magnetic order, or give one to a crystal that really has none."], "caution": "Some of these results are doubtful; see the notes after them.", "structure": {"cell": {"a": 6.736, "c": 12.21}, "sites": [["Li", "2c", "1/3", "2/3", 0.25], ["Ca", "2b", 0, 0, 0], ["Ce", "2d", "2/3", "1/3", 0.25], ["Cl", "12i", 0.0199, 0.3486, 0.1273]], "relaxed_in": "r²SCAN+U (U = 1 eV on Ce)", "starting_structure": "a calculated one from the Alexandria database"}, "values": {"sites": {"Li": {"Vzz_1e21_V_per_m2": -0.022, "asymmetry": 0.0, "isotope": "7Li", "quadrupole_coupling_size_MHz": 0.022, "highest_NQR_line_MHz": 0.011}, "Ca": {"Vzz_1e21_V_per_m2": 0.081, "asymmetry": 0.0, "isotope": "43Ca", "quadrupole_coupling_size_MHz": 0.08, "highest_NQR_line_MHz": 0.017}, "Ce": {"Vzz_1e21_V_per_m2": null}, "Cl": {"Vzz_1e21_V_per_m2": -4.47, "asymmetry": 0.9, "Vzz_axis": "at 80° to its shortest bond (to Li)", "isotope": "35Cl", "quadrupole_coupling_size_MHz": 8.82, "highest_NQR_line_MHz": 4.98}}}, "ground_state": {"method": "r²SCAN+U", "program": "dft", "energy_above_hull_meV_per_atom": 44, "magnetic_order": "ferromagnetic", "kind_of_order_is_decided_in_this_method": false}, "notes_on_the_results": {"notes": ["In 10²¹ V/m², Vzz comes out as +3.65 (asymmetry 0.00) at Ce. That isn't given as a value, since the f shell may be partly filled, and this calculation can't be relied on for which of its orbitals are filled.", "By Löwdin's projections, Cl's p orbital along the axis of Vzz holds 1.90 electrons, and the two across it 1.82 each on average. These counts move charge from anions to cations, so they compare only between sites with like neighbours, and to about 0.03 electron. In our tests an imbalance of under 0.2 electron followed the gradient poorly.", "Where the asymmetry is near 1, Vzz's sign and axis say little.", "The remaining notes are on the crystal's structure and ground state.", "The magnetic order is undecided, since the lowest states are too close to rank with confidence.", "The electrons with a U may settle in several states, and this is the lowest that a search found in this cell."]}, "run_times": {"this_property": ["r²SCAN+U single point with electric field gradients (18 atoms, 108 k-points, spin-polarised): 49 s on 16 vCPUs (Intel Xeon).", "r²SCAN+U single point (18 atoms, 108 k-points, spin-polarised): 25 s on 16 vCPUs (Intel Xeon).", "Together these used 20 vCPU-minutes."]}}